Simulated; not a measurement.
{"formula": "Ba2CuO2F", "space_group": "R-3m", "property": "elastic stiffness", "method": {"name": "r²SCAN, from the stresses under strains of about 1% with the atoms relaxed, at 0 K", "program": "dft", "known_error": "In our tests of r²SCAN on semiconductors and insulators without moments, the bulk modulus was typically 6% from the measured one (167 crystals), and the shear modulus 4%, mostly too high (57)."}, "notes": ["The constants are the independent ones, in Voigt's notation, with x along a and y in the plane of a and b.", "The first three moduli are a polycrystal's, as Hill's means of Reuss's and Voigt's bounds, and they give the sound speeds and the Debye temperature. The hydrostatic bulk modulus is a single crystal's, in the limit of zero pressure. The minimum conductivity is Cahill's estimate of what vibrations alone would carry in the same solid fully disordered, at high temperature, and isn't the crystal's.", "An elastically stable crystal can still have unstable vibrations.", "The remaining notes are on the crystal's structure and ground state.", "r²SCAN binds monovalent Cu in oxides too weakly against divalent Cu and the metal, by about 0.1 eV for each Cu atom in our test against measurement. So it makes Cu₂O unstable against CuO and Cu, though the real one is stable.", "r²SCAN puts Cu's and Ag's filled d levels too high, so such a compound's gap is typically 0.8 to 1.5 eV too narrow, and can close."], "structure": {"cell": {"a": 4.224, "c": 25.057}, "sites": [["Ba", "6c", 0, 0, 0.2329], ["Cu", "3a", 0, 0, 0], ["O", "6c", 0, 0, 0.0714], ["F", "3b", 0, 0, 0.5]], "relaxed_in": "r²SCAN", "starting_structure": "a calculated one, made by putting other elements into a structure from the Materials Project or the Crystallography Open Database and relaxing it with the learned potential PET-OMat"}, "values": {"bulk_modulus_GPa": 49.4, "shear_modulus_GPa": 14.0, "young_modulus_GPa": 38.3, "poisson_ratio": 0.37, "elastically_stable": true, "elastic_constants_GPa": {"C11": 83.9, "C12": 53.0, "C13": 39.8, "C33": 47.0, "C44": 14.3, "C14": 0.2}, "density_g_per_cm3": 5.01, "hydrostatic_bulk_modulus_GPa": 45.5, "bulk_modulus_bounds_GPa": [45.5, 53.3], "shear_modulus_bounds_GPa": [13.7, 14.3], "universal_anisotropy_index": 0.4, "bulk_over_shear_modulus": 3.54, "young_moduli_along_x_y_z_GPa": [42.8, 42.8, 23.9], "linear_compressibilities_along_x_y_z_per_TPa": [2.2, 2.2, 17.5], "longitudinal_sound_speed_km_per_s": 3.69, "transverse_sound_speed_km_per_s": 1.67, "mean_sound_speed_km_per_s": 1.88, "debye_temperature_K": 202, "minimum_lattice_thermal_conductivity_W_per_m_K": 0.51}, "ground_state": {"method": "r²SCAN", "program": "dft", "energy_above_hull_meV_per_atom": 23, "magnetic_order": "none"}, "run_times": {"this_property": ["r²SCAN relaxation in a fixed cell for the elastic constants, 4 runs (6 atoms, 196 k-points): from 8 s (3 steps) to 13 s (5 steps) on 16 vCPUs (AMD EPYC), summing to 39 s.", "r²SCAN relaxation in a fixed cell for the elastic constants (6 atoms, 196 k-points, 2 steps): 10 s on 4 vCPUs (AMD EPYC).", "Together these used 11 vCPU-minutes."]}}